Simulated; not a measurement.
{"formula": "HfRh6Ga5", "space_group": "Cmmm", "property": "relaxed structure and formation energy", "method": {"name": "r²SCAN", "program": "dft", "known_error": "On alloys and other crystals with few anions or none in our tests, it missed measured formation enthalpies by 0.05 eV per atom and volumes by 1.5% on average. Its competing phases and elements may have used any of our builds. Put on one zero, their energies agreed within 0.13 meV per atom in nine of ten, but about one magnetic run in fifty ended in another state."}, "notes": ["A learned potential took the relaxation's first steps, and DFT finished it. No distortion of lower symmetry was looked for, except any that an order of spins or orbitals brings, so the crystal may be unstable against one.", "The values with spin–orbit coupling rest on a further run, with no atom moved. All the others leave it out.", "The hull is built from a list of measured and predicted phases of these elements, in the same method. Most of those were relaxed by a learned potential and then loosely by DFT, which in a few left the potential's cell as it was.", "In our tests the cohesive energies of 22 transition metals missed by 0.4 eV per atom on average, and a compound carries its elements' errors in proportion.", "The states at the Fermi level are averaged over about 0.1 eV.", "A label such as Rh1 counts that element's sites, in the structure's order.", "The formation energy is relative to hcp Hf, fcc Rh and α-Ga.", "Our list of phases has no other structure of this formula, so none was compared."], "structure": {"cell": {"a": 4.19, "b": 12.565, "c": 6.443}, "sites": [["Hf", "2a", 0, 0, 0], ["Rh", "4l", 0, 0.5, 0.2635], ["Rh", "8n", 0, 0.1699, 0.2552], ["Ga", "2d", 0, 0, 0.5], ["Ga", "4i", 0, 0.333, 0], ["Ga", "4j", 0, 0.335, 0.5]], "relaxed_in": "r²SCAN", "before_relaxation": {"source": "a calculated one from the Alexandria database", "space_group": "Cmmm", "cell": {"a": 4.218, "b": 12.679, "c": 6.529}, "sites": [["Hf", "2a", 0, 0, 0], ["Rh", "4l", 0, 0.5, 0.263], ["Rh", "8n", 0, 0.1696, 0.2546], ["Ga", "2d", 0, 0, 0.5], ["Ga", "4i", 0, 0.3332, 0], ["Ga", "4j", 0, 0.3345, 0.5]]}}, "values": {"formation_energy_eV_per_atom": -0.805, "energy_above_hull_meV_per_atom": 6, "cohesive_energy_eV_per_atom": 5.24, "band_gap_eV": 0.0, "states_at_fermi_level_per_eV_per_atom": 0.27, "unenhanced_sommerfeld_coefficient_mJ_per_K2_per_mol_of_atoms": 0.63, "density_g_per_cm3": 11.21, "volume_Å3_per_atom": 14.13, "magnetic_order": "none", "formation_energy_with_spin_orbit_eV_per_atom": -0.804, "band_gap_with_spin_orbit_eV": 0.0, "states_at_fermi_level_with_spin_orbit_per_eV_per_atom": 0.27, "dimensions_of_bonding": 3, "is_polar": false, "nearest_neighbours_Å": {"Rh–Ga": 2.57, "Hf–Rh": 2.69}, "neighbours": {"Hf": "8 Rh (4 at 2.69 and 4 at 2.70 Å) and 6 Ga (4 at 2.96 and 2 at 3.22 Å)", "Rh1": "6 Ga (2 at 2.57, 2 at 2.59 and 2 at 2.70 Å), 2 Hf at 2.70 Å and 5 Rh (4 at 2.99 and 1 at 3.05 Å)", "Rh2": "7 Ga at 2.61 to 2.66 Å, 1 Hf at 2.69 Å and 4 Rh (2 at 2.90 and 2 at 2.99 Å)", "Ga1": "8 Rh (4 at 2.59 and 4 at 2.65 Å), 4 Ga at 2.95 Å and 2 Hf at 3.22 Å", "Ga2": "8 Rh (2 at 2.63, 4 at 2.66 and 2 at 2.70 Å), 2 Ga at 2.96 Å and 2 Hf at 2.96 Å", "Ga3": "8 Rh (2 at 2.57, 2 at 2.61 and 4 at 2.62 Å) and 4 Ga (2 at 2.95 and 2 at 2.99 Å)"}, "lowest_mixture_of_other_formulas": [{"formula": "RhGa", "space_group": "Pm-3m", "share_of_atoms": 0.667, "formation_energy_eV_per_atom": -0.727, "structure_is_from": "the Materials Project"}, {"formula": "Rh2HfGa", "space_group": "I4/mmm", "share_of_atoms": 0.333, "formation_energy_eV_per_atom": -0.979, "structure_is_from": "OQMD"}], "energy_above_that_mixture_meV_per_atom": 6}, "notes_on_the_results": {"notes": ["The relaxed crystal is itself among the listed phases, one from Alexandria.", "No lower state came from starting with parallel spins."]}, "run_times": {"relaxation_and_ground_state": ["The learned potential PET-MAD, first guess at the structure, which DFT may not use (12 atoms): 12 s on 4 vCPUs (Intel Xeon).", "r²SCAN single point, 4 runs (12 atoms): from 14 s (192 k-points, light settings) to 28 s (192 k-points, spin-polarised, light settings) on 4 vCPUs (AMD EPYC), summing to 80 s.", "r²SCAN single point (12 atoms, 540 k-points): 11 s on 16 vCPUs (AMD EPYC).", "r²SCAN relaxation (12 atoms, 216 k-points, 4 steps): 14 s on 16 vCPUs (AMD EPYC).", "r²SCAN single point with band energies (12 atoms, 300 k-points, bands at 220 k-points): 19 s on 16 vCPUs (AMD EPYC).", "r²SCAN single point with density of states (12 atoms, 144 k-points, 1,152-point k-mesh for the density of states): 15 s on 16 vCPUs (AMD EPYC).", "r²SCAN+SOC single point with density of states (12 atoms, 144 k-points, 1,152-point k-mesh for the density of states): 41 s on 16 vCPUs (AMD EPYC).", "Together these used 33 vCPU-minutes."]}}